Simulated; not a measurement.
{"formula": "La3FeAu", "space_group": "C2/m", "property": "electric field gradients and quadrupole couplings", "method": {"name": "r²SCAN", "program": "dft", "known_error": "These runs use the DFT code's usual PAW data, as the ground state did."}, "notes": ["The gradients are for atoms at rest. Vzz is the tensor's principal value of largest size. A coupling is the size of eQVzz/h, for the isotope's tabulated quadrupole moment Q (Stone, IAEA, INDC(NDS)-0833, 2021). A site's number counts its element's sites in the structure's order.", "Spin–orbit coupling is left out, which can move the gradients at and beside Au. In our tests it moved some heavy elements' by next to nothing, and Bi's in Bi₂Se₃ by over half.", "At La1, La2, La3 and Fe, a coarser mesh of k-points may change the gradient by up to a quarter, or by 0.04 × 10²¹ V/m² where it is small.", "The gradients are those of the magnetic state, whose order, uneven filling of the orbitals or slight distortion can give a site a gradient or an asymmetry that the structure's symmetry forbids. Where it makes a site's atoms differ, the largest is given. An NQR line leaves out the hyperfine field of that order, which would split it.", "The remaining notes are on the crystal's structure and ground state.", "r²SCAN puts the magnetic metals Cr, Fe and Co too low in energy beside many of their compounds, so one that has been made can seem unstable, most of all where that element is among its competing phases.", "r²SCAN can give a metal moments that are too large, or that the real one lacks, and can choose the wrong order."], "caution": "Some of these results are doubtful; see the notes after them.", "structure": {"cell": {"a": 16.764, "b": 3.974, "c": 8.677, "beta": 93.06}, "sites": [["La", "4i", 0.0547, 0, 0.3123], ["La", "4i", 0.2329, 0, 0.6956], ["La", "4i", 0.4033, 0, 0.0518], ["Fe", "4i", 0.2189, 0, 0.0477], ["Au", "4i", 0.4057, 0, 0.4237]], "relaxed_in": "r²SCAN", "starting_structure": "a calculated one from the Alexandria database"}, "values": {"sites": {"La1": {"Vzz_1e21_V_per_m2": 5.06, "asymmetry": 0.68, "isotope": "139La", "quadrupole_coupling_size_MHz": 25.2, "highest_NQR_line_MHz": 5.14}, "La2": {"Vzz_1e21_V_per_m2": -6.43, "asymmetry": 0.09, "isotope": "139La", "quadrupole_coupling_size_MHz": 32.0, "highest_NQR_line_MHz": 6.86}, "La3": {"Vzz_1e21_V_per_m2": -5.06, "asymmetry": 0.93, "isotope": "139La", "quadrupole_coupling_size_MHz": 25.2, "highest_NQR_line_MHz": 4.9}, "Fe": {"Vzz_1e21_V_per_m2": 3.37, "asymmetry": 0.23}, "Au": {"Vzz_1e21_V_per_m2": -22.5, "asymmetry": 0.29, "Vzz_axis": "at 81° to its shortest bond (to La)", "isotope": "197Au", "quadrupole_coupling_size_MHz": 298, "highest_NQR_line_MHz": 151}}}, "ground_state": {"method": "r²SCAN", "program": "dft", "energy_above_hull_meV_per_atom": 116, "magnetic_order": "antiferromagnetic", "kind_of_order_is_decided_in_this_method": false}, "notes_on_the_results": {"notes": ["By Löwdin's projections in the DFT code, Au's d orbitals hold 9.57 electrons, and dxy + dx²−y² − (dxz + dyz)/2 − dz² is −0.01, with z along the axis of Vzz. These counts move charge from anions to cations, so they compare only between sites with like neighbours, and to about 0.03 electron. A positive imbalance makes Vzz more positive, but uneven p orbitals, which aren't counted, often outweigh it.", "The gradient at Au is less sure than the known error says. Those of linear gold(I) were 11 to 38% too small, and those of square-planar gold(III) up to 1.9 mm/s off, most of all where the measured one is near zero.", "Where the asymmetry is near 1, Vzz's sign and axis say little.", "The remaining notes are on the crystal's structure and ground state.", "The magnetic order is undecided, since the lowest states are too close to rank with confidence."]}, "run_times": {"this_property": ["r²SCAN single point with electric field gradients (20 atoms, 320 k-points, spin-polarised): 10 min on 16 vCPUs (Intel Xeon).", "r²SCAN single point with electric field gradients on a coarser k-mesh as a check (20 atoms, 180 k-points, spin-polarised): 2.5 min on 16 vCPUs (Intel Xeon).", "r²SCAN single point (20 atoms, 200 k-points, spin-polarised): 6.0 min on 16 vCPUs (AMD EPYC).", "Together these used 4.9 vCPU-hours."]}}